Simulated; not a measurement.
{"formula": "RaSe2", "space_group": "C2/c", "property": "refractive index and optical absorption", "method": {"name": "r²SCAN+rVV10 by independent particles, moved to HSE06's gap, without excitons, local fields, phonons or spin–orbit coupling", "program": "dft", "known_error": "In our tests on 54 crystals with direct gaps over 1.2 eV, it missed the refractive index measured below the gap by 3% on average, while Abbe numbers were about a quarter too high, and absorption near the edge was often only half the measured."}, "notes": ["Local fields, which are strong in a molecule or a molecular ion, would lower the index most along its bonds, and can halve the birefringence.", "The onsets share the error of HSE06's gap. In our tests on 150 semiconductors to which it gave 1 to 4 eV, HSE06 missed the measured gap by 0.3 eV on average, and was up to about 1 eV too narrow in ionic ones.", "Coordinates of k are in the reciprocal axes of the conventional cell.", "The remaining notes are on the crystal's structure and ground state.", "Nearly all the compounds of Ra from which the hull is built are copies of like elements' compounds, so a missing competing phase is likelier than usual.", "The gap in r²SCAN+rVV10 is typically 20 to 30% too narrow, by our tests."], "caution": "Some of these results are doubtful; see the notes after them.", "structure": {"cell": {"a": 9.928, "b": 5.023, "c": 9.644, "beta": 117.74}, "sites": [["Ra", "4e", 0, 0.1336, 0.25], ["Se", "8f", 0.1568, 0.3655, 0.0253]], "relaxed_in": "r²SCAN+rVV10", "starting_structure": "a guess, made by putting other elements into another crystal's structure, with its cell estimated from like compounds, by learned potentials and a fit to DFT's volumes"}, "values": {"refractive_index_at_long_wavelengths": 2.4, "electronic_permittivity": 5.78, "refractive_index_at_589_nm": 2.92, "refractive_index_at_589_nm_by_polarisation": {"perpendicular to the ab plane": 2.22, "along b": 2.7, "along a": 3.66}, "birefringence_at_long_wavelengths": 0.691, "birefringence_at_589_nm": 1.446, "abbe_number": null, "onset_of_direct_absorption_at_1_per_μm_eV": 2.02, "onset_above_band_gap_eV": 0.25, "onset_of_direct_absorption_at_10_per_μm_eV": 2.27, "direct_absorption_at_589_nm_per_μm": 1.7, "efficiency_of_an_ideal_solar_cell_0.5_μm_thick_by_direct_absorption_percent": 19.1}, "ground_state": {"method": "r²SCAN+rVV10", "program": "dft", "energy_above_hull_meV_per_atom": 14, "magnetic_order": "none"}, "notes_on_the_results": {"notes": ["Every transition is moved up by 0.63 eV, which makes the least direct gap 1.80 eV, as in HSE06. The band gap in HSE06 is 1.77 eV, and without phonons nothing is absorbed between the two.", "The transition across r²SCAN+rVV10's least direct gap, at the zone-boundary point k = (0.5, 0.5, −0.5), is forbidden or nearly so: its Kane energy 2|p|²/m is under 0.01 eV. The first transition at that point whose mean Kane energy is 1 eV or more lies 0.66 eV higher.", "Some polarisation reaches 1 per μm at 1.99 eV, and at 2.15 eV all of them do, a spread of 0.16 eV. The first polarisation lies at 21° from c and the last along b, 90° apart.", "Up to 9 eV, the mean ε₂, smoothed by 0.1 eV, has peaks of 5.4 at 2.4 eV, 11 at 4.4 eV, 6.0 at 5.7 eV and 6.0 at 7.3 eV.", "Light of 589 nm lies above the direct gap, so the index there is the real part of a complex one, which we haven't tested and which can change fast with the wavelength. The mean index doesn't rise from 656 nm to 486, where it is 2.72 and 2.11, so it has no Abbe number.", "Sunlight (AM1.5G) offers 20.5 mA/cm² above the band gap of 1.77 eV, of which a film 500 nm thick on a mirror, with no reflection at its front, absorbs 14.2. With only the radiative loss of a perfect absorber with that gap, a film's efficiency would be 19.1%.", "Spin–orbit coupling, which is left out, narrows the least direct gap by 0.07 eV, and may move the onsets by as much.", "The remaining notes are on the crystal's structure and ground state.", "The crystal's relaxation moved far from the starting structure."]}, "run_times": {"this_property": ["HSE06 single point with band energies (6 atoms, 81 k-points, bands at 6 k-points): 28 s on 16 vCPUs (Intel Xeon).", "r²SCAN+rVV10 single point with independent-particle optics, 2 runs (6 atoms, 81 k-points): 19 s (1 k-point for the optics, 21 empty bands) and 3.4 min (47 empty bands, k·p interpolation between the k-points) on 4 vCPUs (AMD EPYC).", "Together these used 22 vCPU-minutes."]}}